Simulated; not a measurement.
{"formula": "CuAsO4", "space_group": "I-4", "property": "refractive index and optical absorption", "method": {"name": "r²SCAN by independent particles, moved to HSE06's gap, without excitons, local fields, phonons or spin–orbit coupling", "program": "dft"}, "notes": ["The onsets share the error of HSE06's gap. In our one test on a compound with trivalent Cu, Ag or Au, the mixed-valent AgO, HSE06's gap was a few tenths of an eV narrower than the measured one, though it often overstates other metals' gaps between d levels.", "Coordinates of k are in the reciprocal axes of the conventional cell.", "The remaining notes are on the crystal's structure and ground state.", "In our tests on oxides and fluorides of Cu or Ag that is beyond divalent, the gap in r²SCAN was typically 45 to 65% narrower than HSE06's, which may itself be too wide."], "caution": "Some of these results are doubtful; see the notes after them.", "structure": {"cell": {"a": 5.628, "c": 4.828}, "sites": [["Cu", "2a", 0, 0, 0], ["As", "2c", 0, 0.5, 0.25], ["O", "8g", 0.132, 0.2944, 0.043]], "relaxed_in": "r²SCAN", "starting_structure": "a calculated one from the Alexandria database"}, "values": {"refractive_index_at_long_wavelengths": 2.26, "electronic_permittivity": 5.13, "refractive_index_at_589_nm": 2.61, "refractive_index_at_589_nm_by_polarisation": {"across c": 2.78, "along c": 2.23}, "birefringence_at_long_wavelengths": 0.458, "birefringence_at_589_nm": 0.549, "abbe_number": null, "onset_of_direct_absorption_at_1_per_μm_eV": 2.6, "onset_above_band_gap_eV": 0.22, "onset_of_direct_absorption_at_10_per_μm_eV": 2.6, "direct_absorption_at_589_nm_per_μm": 0, "efficiency_of_an_ideal_solar_cell_0.5_μm_thick_by_direct_absorption_percent": 9.6}, "ground_state": {"method": "r²SCAN", "program": "dft", "energy_above_hull_meV_per_atom": 124, "magnetic_order": "none"}, "notes_on_the_results": {"notes": ["The shift to HSE06's gap, of 1.35 eV, is probably set by d or f levels. It would then be false for the other transitions, and this spectrum far from the real one.", "Every transition is moved up by 1.35 eV, which makes the least direct gap 2.60 eV, as in HSE06. The band gap in HSE06 is 2.38 eV, and without phonons nothing is absorbed between the two.", "The transition across r²SCAN's least direct gap, at a point near k = (0.04, 0.63, 0), is weak: its Kane energy 2|p|²/m is 0.10 eV, as a mean over polarisations (0.05 across c and 0.18 along c). No transition at that point up to 3.0 eV higher has a mean Kane energy of 1 eV. But absorption is strong just above that gap, so the transition across the least direct gap doesn't describe the edge.", "Up to 10 eV, the mean ε₂, smoothed by 0.1 eV, has 6 peaks, of which the lowest in energy and the most prominent are 7.1 at 2.7 eV, 8.6 at 4.0 eV, 2.6 at 5.8 eV and 3.0 at 7.7 eV.", "The mean index rises by 0.9124 from 656 to 486 nm, for an Abbe number of 1.8, which doesn't count, since the crystal absorbs at or near those wavelengths.", "Sunlight (AM1.5G) offers 7.7 mA/cm² above the band gap of 2.38 eV, of which a film 500 nm thick on a mirror, with no reflection at its front, absorbs 5.0 by direct transitions. With only the radiative loss of a perfect absorber with that gap, a film's efficiency would be 9.6%. That is as uncertain as the absorption near the edge.", "The shift exceeds the gap that it corrects, so the strength of the absorption near the edge is uncertain. Local fields, which are strong in a molecule or a molecular ion, would lower the index most along its bonds, and can halve the birefringence.", "If this gap lies between the filled and the empty d levels of Cu, HSE06 may overstate it, since in pyrite it sets such levels over 1 eV farther apart than GW does (Zhang and Jiang, 2021, Front. Chem. 9, 747972). The onsets would then be too high, and the index too low.", "In hindsight, the test on AgO probably shows no error of HSE06's.", "The remaining notes are on the crystal's structure and ground state.", "Another structure of this formula, one built by analogy with a form of AuAsO₄, in space group C2/c, lies 66 meV per atom below the crystal."], "on_the_method": {"known_error": "In our test on pyrite, in which so large a shift was set by d levels, this method put the edge of absorption over 1 eV too high."}}, "run_times": {"this_property": ["HSE06 single point with band energies (6 atoms, 192 k-points, bands at 7 k-points): 10 s on 16 vCPUs (AMD EPYC).", "r²SCAN single point with independent-particle optics (6 atoms, 6×6×6 k-mesh, 47 bands, k·p interpolation between the k-points): 22 s on 4 vCPUs (Intel Xeon).", "r²SCAN single point with independent-particle optics (6 atoms, 6×6×6 k-mesh, 1 k-point for the optics, 9 empty bands): 12 s on 4 vCPUs (Intel Xeon).", "Together these used 4.9 vCPU-minutes."]}}